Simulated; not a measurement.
{"formula": "Ba2LaAg5S6", "space_group": "C2/m", "property": "point defect", "of": {"defect": "Ag vacancy", "site": ["Ag", "4i", 0.3563, 0, 0.0358]}, "method": {"name": "r²SCAN supercell at one k-point, searched from several starting structures in PBEsol, corrected for its size, and set against HSE06's band edges", "program": "VASP 6.6.1, with our DFT code for the band edges and the permittivity, and pydefect 0.10.1 for the correction"}, "notes": ["The remaining notes are on the crystal's structure and ground state.", "r²SCAN puts Cu's and Ag's filled d levels too high, so such a compound's gap is typically 0.6 to 1.1 eV too narrow, and can close."], "caution": "Some of these results are doubtful; see the notes after them.", "structure": {"cell": {"a": 14.033, "b": 4.266, "c": 11.261, "beta": 94.75}, "sites": [["Ag", "2a", 0, 0, 0], ["Ag", "4i", 0.0195, 0, 0.2533], ["Ag", "4i", 0.3563, 0, 0.0358], ["Ba", "4i", 0.251, 0, 0.709], ["La", "2d", 0, 0.5, 0.5], ["S", "4i", 0.1322, 0, 0.4477], ["S", "4i", 0.1581, 0, 0.0996], ["S", "4i", 0.414, 0, 0.2574]], "relaxed_in": "r²SCAN", "starting_structure": "a measured one from the Crystallography Open Database"}, "values": {"host_band_gap_eV": 2.25, "stable_charges": [0, -1], "transition_levels": [{"charges": "0/-1", "above_valence_band_eV": 0.06, "below_conduction_band_eV": 2.19, "kind": "shallow acceptor"}], "formation_energy_with_fermi_level_at_valence_band_top_eV": {"0": 1.19, "-1": 1.25}, "formation_energy_with_fermi_level_in_mid_gap_eV": 0.13, "growth_for_these_energies": {"favours_the_defect": "most", "chemical_potentials_from_elements_at_0_K_eV": {"Ag": -0.23}, "in_equilibrium_with": ["solid BaLaAgS₃ from OQMD", "solid BaS₃ from the Materials Project"]}, "opposite_growth": {"chemical_potentials_from_elements_at_0_K_eV": {"Ag": 0.0}, "in_equilibrium_with": ["elemental Ag"], "adds_to_formation_energy_eV": 0.23}}, "ground_state": {"method": "r²SCAN", "program": "our DFT code", "energy_above_hull_meV_per_atom": 0, "magnetic_order": "none"}, "notes_on_the_results": {"notes": ["Charges from +1 to −1 were calculated, in a supercell of 56 atoms whose images lie 9.5 Å apart. There, at one mean-value k-point, away from Γ, VASP relaxed ten defect structures with PBEsol, and then, with r²SCAN, the best at each charge that the defect held. A relaxation stops, often at its first step in the second functional, once it is predicted to gain under 4 meV more in the first or 8 meV in the second, and that gain is counted. One that runs out of steps may have up to 50 meV left. The size correction (after Kumagai and Oba) uses a static permittivity of 13.2 to 14.9 by axis. Of three sites it is on the one that is lowest at a charge of −1, by 0.14 and 0.15 eV in PBEsol. Its other charges were started only there, and on another site its levels may differ.", "Aligned by the mean electrostatic potential, HSE06's valence-band top lies 0.47 eV below r²SCAN's, and its conduction-band bottom 0.10 eV above r²SCAN's, whose gap is 1.68 eV with the supercell's settings. Unless it is said below, a deep level stays put while those edges move, so its depth changes by that edge's shift.", "The level (0/−1) is shallow: no deeper state of its hole was found by a search that began in PBEsol, and a hydrogen-like model with a calculated band mass of 0.94 free-electron masses binds it by roughly 0.064 eV.", "At a charge of −1, its 4 nearest S (at first 2.56 to 2.93 Å away) move about 0.05 Å outwards, and its 2 nearest Ag (at first 2.98 Å away) move about 0.05 Å inwards.", "Much of the conduction-band bottom lies on La, whose 4f levels r²SCAN misplaces, so the defect's levels are less sure than usual.", "With the Fermi level at the valence-band top, the formation energy is 1.46 eV at a charge of +1. By these runs that charge is never stable, and in a larger cell the defect may not keep it.", "With the Fermi level less than 1.00 eV below the conduction-band bottom its energy is below zero, so it would form until it had pushed the Fermi level back."], "on_the_method": {"known_error": "This sort of defect wasn't checked systematically, but donors' levels deeper than 0.1 eV were 0.4 eV from measured ones on average, and anion vacancies' 0.6 eV; formation energies were 0.5 eV off for Schottky and Frenkel pairs, nearly all in halides, and a like calculation of neutral oxygen vacancies was 0.8 eV off."}}, "run_times": {"this_property": ["Our DFT code, r²SCAN single point (14 atoms, 36 k-points): 9 s on 4 vCPUs (AMD EPYC 9R45).", "Our DFT code, HSE06 single point with band energies (14 atoms, 36 k-points, bands at 2 k-points): 2.4 min on 16 vCPUs (AMD EPYC).", "Our DFT code, r²SCAN single point with band energies (14 atoms, 60 k-points, bands at 4 k-points): 10 s on 4 vCPUs (AMD EPYC).", "Our DFT code, r²SCAN DFPT Γ-point phonons, permittivity and Born charges with their ground state (14 atoms, 60 k-points, further k-points of its own for the field's response): 69 s on 16 vCPUs (AMD EPYC).", "pydefect, finite-size charge corrections, 11 runs: 2 to 3 s each on 4 vCPUs (AMD EPYC), summing to 23 s.", "Its runs, timed or not, include those on the perfect crystal, and any on an element, but not those behind its hull of competing phases."]}}